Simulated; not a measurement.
{"formula": "LaPd4In2Ga", "space_group": "R-3m", "property": "optical response and colour of a metal", "method": {"name": "r²SCAN", "program": "dft", "known_error": "In our tests on 21 metals, its reflectance near 633 nm missed the measured one by 4 percentage points in the median, but by 19 to 28 in copper, TiN and AuAl₂, and in an earlier test by 38 in VN."}, "notes": ["The spectrum is that of independent particles, without local fields or spin–orbit coupling. The free electrons' damping isn't calculated, but taken as 0.1 eV. The transitions between bands are smeared by 0.1 eV, and their lifetimes, which would smooth peaks and dips, are left out.", "A reflectance is a flat surface's at normal incidence, and the colour is that of its mirror reflection in daylight. They and ε are means over polarisations. The film is free-standing and has that mean ε, and the sunlight is AM1.5G. The sphere is far smaller than the wavelength, and a value for a range is a mean over photon energy.", "r²SCAN misplaces the f levels of La, so the transitions from or to them are unreliable.", "The lowest plasmon is taken as the first energy at which ε₁ rises through zero with an ε₂ under 2, or under 5 if that zero is sharp. The strongest peak of energy loss can lie far higher. Over 8 eV ε₁ often grazes zero, so the plasmon can be many eV wide, and another zero could have counted. Its energy hasn't been tested against measurement."], "structure": {"cell": {"a": 4.501, "c": 26.623}, "sites": [["La", "3a", 0, 0, 0], ["Pd", "6c", 0, 0, 0.137], ["Pd", "6c", 0, 0, 0.4043], ["In", "6c", 0, 0, 0.2419], ["Ga", "3b", 0, 0, 0.5]], "relaxed_in": "r²SCAN", "starting_structure": "a calculated one from the Alexandria database"}, "values": {"unscreened_plasma_energy_of_free_electrons_eV": 5.22, "least_unscreened_plasma_energy_over_polarisations_eV": 3.65, "polarisation_of_plasmon_and_onset": "across c", "lowest_plasmon_eV": 11.66, "interband_onset_eV": null, "reflectance_percent": {"450 nm": 41, "550 nm": 46, "633 nm": 65, "650 nm": 68}, "permittivity_at_633_nm": {"ε1": -7.9, "ε2": 7.8}, "interband_ε2": {"0.5 eV": 73, "0.75 eV": 42, "1 eV": 38, "1.25 eV": 20, "1.5 eV": 15, "2 eV": 7.2, "3 eV": 8.8, "5 eV": 5.6}, "plasmonic_quality_−ε1/ε2_at_633_nm": 1.0, "colour_CIELAB": {"L*": 76, "a*": 10, "b*": 9, "C*": 14}, "sunlight_absorbed_by_an_opaque_piece_percent": 34, "daylight_through_a_10_nm_film_percent": 47, "width_of_hyperbolic_range_eV": 0.0, "absorption_of_a_small_sphere_in_water_um2_per_um3": {"400 to 700 nm": 28, "700 to 1350 nm": 4.2}, "mean_interband_ε2_from_800_to_2500_nm": 34}, "ground_state": {"method": "r²SCAN", "program": "dft", "energy_above_hull_meV_per_atom": 83, "magnetic_order": "none"}, "notes_on_the_results": {"notes": ["The free electrons' plasma energy is 5.22 eV (5.9 across c and 3.7 along c). The plasmon is given for light polarised across c, where the crystal conducts best. That polarisation's ε₁ first rises through zero at 2.40 eV, but with an ε₂ of 7.6 that is too damped to count as a plasmon. The lowest zero that is sharp, or has little loss, is the plasmon at 11.66 eV.", "Up to 8 eV, the mean ε₂ of the transitions between bands has local peaks of 9.5 at 3.3 eV and 5.9 at 7.0 eV. For light polarised across c, the ε₂ of the transitions between bands is already over 1 at 0.3 eV, the lowest energy that is looked at, so no onset is given. A clear window, in which it stays under 1 just above the plasmon, is looked for only where the plasmon lies under 5 eV.", "At 633 nm, depending on the polarisation, it reflects 63% across c and 69% along c, a contrast of 6 points.", "The absorption of a small sphere of it in water has no strong, clear peak between 0.5 and 5 eV, but rises to 67 μm² per μm³ by 5 eV. The sphere's plasmon needs ε₁ near −3.5 and a small ε₂.", "From 4.27 eV to 5.81 eV, ε₁ is negative for one polarisation and positive for another, and that is the widest of several such stretches. But to count as hyperbolic it has to be larger in size than ε₂ in both, and no such range is 0.05 eV wide. Within that stretch it comes nearest at 4.79 eV, where ε is −0.74 + 5.6i across c and 0.73 + 5.5i along c."]}, "run_times": {"this_property": ["r²SCAN single point with independent-particle optics (8 atoms, 400 k-points, 141 bands, k·p interpolation between the k-points): 66 s on 4 vCPUs (AMD EPYC)."]}}